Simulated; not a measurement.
{"formula": "Ba3SrMg4F16", "space_group": "Cm", "property": "relaxed structure and formation energy", "method": {"name": "r²SCAN", "program": "dft", "known_error": "On oxides and halides in our tests, it missed measured formation enthalpies by 0.07 eV per atom and volumes by 1% on average. Its competing phases and elements may have used any of our builds. Put on one zero, their energies agreed within 0.13 meV per atom in nine of ten, but about one magnetic run in fifty ended in another state."}, "notes": ["A learned potential took the relaxation's first steps, and DFT finished it. No distortion of lower symmetry was looked for, except any that an order of spins or orbitals brings, so the crystal may be unstable against one.", "The hull is built from a list of measured and predicted phases of these elements, in the same method. Most of those were relaxed by a learned potential and then loosely by DFT, which in a few left the potential's cell as it was.", "A label such as Ba1 counts that element's sites, in the structure's order.", "The formation energy is relative to bcc Ba, fcc Sr (ferromagnetic in r²SCAN, unlike the real metal; the moments lower that metal by about 8 meV per Sr atom), hcp Mg and F₂ molecules.", "Our list of phases has no other structure of this formula, so none was compared.", "The relaxed crystal is itself among the listed phases, one from the Materials Project.", "The gap of a halide in r²SCAN is typically 25 to 35% too narrow, by our tests."], "caution": "Some of these results are doubtful; see the notes after them.", "structure": {"cell": {"a": 18.437, "b": 4.078, "c": 11.54, "beta": 128.23}, "sites": [["Ba", "2a", 0, 0, 0], ["Ba", "2a", 0.0045, 0, 0.5017], ["Ba", "2a", 0.2978, 0, 0.0508], ["Sr", "2a", 0.3107, 0, 0.5657], ["Mg", "2a", 0.5651, 0, 0.7959], ["Mg", "2a", 0.5645, 0, 0.2948], ["Mg", "2a", 0.7357, 0, 0.2246], ["Mg", "2a", 0.7368, 0, 0.7118], ["F", "2a", 0.0662, 0, 0.2939], ["F", "2a", 0.0724, 0, 0.7984], ["F", "2a", 0.2303, 0, 0.212], ["F", "2a", 0.2334, 0, 0.6995], ["F", "2a", 0.4524, 0, 0.5863], ["F", "2a", 0.4513, 0, 0.0855], ["F", "2a", 0.4791, 0, 0.8396], ["F", "2a", 0.482, 0, 0.3459], ["F", "2a", 0.6193, 0, 0.1908], ["F", "2a", 0.6258, 0, 0.6991], ["F", "2a", 0.6745, 0, 0.0031], ["F", "2a", 0.676, 0, 0.4977], ["F", "2a", 0.8095, 0, 0.4383], ["F", "2a", 0.8153, 0, 0.9257], ["F", "2a", 0.846, 0, 0.2355], ["F", "2a", 0.8474, 0, 0.7217]], "relaxed_in": "r²SCAN", "before_relaxation": {"source": "a calculated one from the Materials Project", "space_group": "Cm", "cell": {"a": 18.766, "b": 4.123, "c": 11.725, "beta": 127.89}, "sites": [["Ba", "2a", 0, 0, 0], ["Ba", "2a", 0.0007, 0, 0.5002], ["Ba", "2a", 0.3006, 0, 0.0508], ["Sr", "2a", 0.3108, 0, 0.5654], ["Mg", "2a", 0.566, 0, 0.796], ["Mg", "2a", 0.5678, 0, 0.2969], ["Mg", "2a", 0.7365, 0, 0.2212], ["Mg", "2a", 0.7361, 0, 0.7093], ["F", "2a", 0.0698, 0, 0.2937], ["F", "2a", 0.0713, 0, 0.7947], ["F", "2a", 0.2325, 0, 0.2077], ["F", "2a", 0.2341, 0, 0.6993], ["F", "2a", 0.4521, 0, 0.5892], ["F", "2a", 0.4545, 0, 0.0894], ["F", "2a", 0.4836, 0, 0.8459], ["F", "2a", 0.4872, 0, 0.3511], ["F", "2a", 0.6214, 0, 0.19], ["F", "2a", 0.6239, 0, 0.6935], ["F", "2a", 0.6773, 0, 0.0002], ["F", "2a", 0.679, 0, 0.4976], ["F", "2a", 0.8098, 0, 0.4345], ["F", "2a", 0.8148, 0, 0.9221], ["F", "2a", 0.8471, 0, 0.2335], ["F", "2a", 0.8478, 0, 0.7203]]}}, "values": {"formation_energy_eV_per_atom": -4.014, "energy_above_hull_meV_per_atom": 14, "cohesive_energy_eV_per_atom": 5.21, "band_gap_eV": 7.8, "density_g_per_cm3": 4.39, "volume_Å3_per_atom": 14.2, "magnetic_order": "none", "dimensions_of_bonding": 3, "is_polar": true, "nearest_neighbours_Å": {"Mg–F": 1.93, "Sr–F": 2.47, "Ba–F": 2.58}, "neighbours": {"Ba1": "11 F (9 at 2.62 to 2.95 and 2 at 3.32 to 3.34 Å) [2 more F at 3.79 Å]", "Ba2": "11 F (8 at 2.58 to 2.84 and 3 at 3.19 to 3.33 Å) [2 more F at 3.79 Å]", "Ba3": "10 F at 2.60 to 3.28 Å [1 more F at 3.45 Å]", "Sr": "10 F (9 at 2.47 to 2.92 and 1 at 3.37 Å) [1 more F at 3.56 Å]", "Mg1, Mg2, Mg3 and Mg4": "6 F at 1.93 to 2.06 Å [MgF₆ octahedron, angles 79 to 100°]", "F1": "2 Mg at 2.04 Å (178° apart) and 2 Ba at 2.81 and 3.23 Å", "F2": "2 Mg at 2.04 Å (173° apart) and 3 Ba (1 at 2.83, 1 at 3.28 and 1 at 3.32 Å)", "F3": "2 Mg at 2.04 Å (174° apart), 2 Ba at 2.81 and 3.34 Å and 1 Sr at 3.37 Å", "F4": "2 Mg at 2.04 Å (174° apart), 1 Sr at 2.67 Å and 1 Ba at 3.33 Å", "F5 and F7": "1 Mg at 1.94 to 1.99 Å, 1 Sr at 2.47 to 2.74 Å and 2 Ba at 2.62 to 2.68 Å", "F6 and F15": "1 Mg at 1.96 to 1.99 Å and 3 Ba at 2.60 to 2.67 Å", "F8 and F14": "1 Mg at 1.94 Å and 3 Ba (2 at 2.58 to 2.63 and 1 at 2.95 to 2.97 Å)", "F9, F10 and F11": "2 Mg at 1.93 to 2.06 Å (143 to 151° apart) and 2 Ba at 2.80 to 2.84 Å", "F12": "2 Mg at 1.94 and 1.98 Å (150° apart) and 2 Sr at 2.92 Å", "F13": "1 Mg at 1.94 Å, 2 Sr at 2.51 Å and 1 Ba at 3.19 Å", "F16": "1 Mg at 1.97 Å, 2 Sr at 2.52 Å and 1 Ba at 2.65 Å"}, "shortest_distances_of_other_pairs_Å": {"Sr–Mg": 3.42, "Ba–Mg": 3.48, "Mg–Mg": 3.71}, "lowest_mixture_of_other_formulas": [{"formula": "Ba2Mg3F10", "space_group": "C2/m", "share_of_atoms": 0.833, "formation_energy_eV_per_atom": -3.988, "structure_is_from": "the Materials Project"}, {"formula": "SrF2", "space_group": "Fm-3m", "share_of_atoms": 0.125, "formation_energy_eV_per_atom": -4.24, "structure_is_from": "the Materials Project"}, {"formula": "BaF2", "space_group": "Fm-3m", "share_of_atoms": 0.042, "formation_energy_eV_per_atom": -4.183, "structure_is_from": "the Materials Project"}], "energy_above_that_mixture_meV_per_atom": 14}, "notes_on_the_results": {"notes": ["Through its 11 F, Ba1 shares faces with 2 Ba and 2 Mg, edges with 3 Ba, 2 Sr and 5 Mg, and corners with 2 Ba and 1 Sr. Through its 11 F, Ba2 shares faces with 2 Ba and 2 Mg, edges with 2 Ba, 2 Sr and 5 Mg, and corners with 3 Ba and 1 Sr. Through its 10 F, Ba3 shares faces with 2 Ba and 2 Mg, edges with 5 Ba and 3 Mg, and corners with 1 Ba, 1 Sr and 2 Mg. Through its 10 F, Sr shares faces with 2 Sr and 2 Mg, edges with 4 Ba and 3 Mg, and corners with 3 Ba and 2 Mg. Through its 6 F, each Mg shares faces with 0 to 2 Ba and 0 to 2 Sr, edges with 3 to 4 Ba and 0 to 2 Sr, and corners with 0 to 2 Ba, 0 to 2 Sr and 4 Mg (Mg–F–Mg 143 to 178°).", "No moments survive from a start with parallel spins.", "Whether the band gap is direct is left open, since the calculated cell is nearly 2 copies of a smaller one, whose bands it folds together."]}, "run_times": {"relaxation_and_ground_state": ["The learned potential PET-MAD, first guess at the structure, which DFT may not use (24 atoms): 16 s on 4 vCPUs (AMD EPYC).", "r²SCAN single point, 2 runs (24 atoms): 7 s (24 k-points, spin-polarised) and 19 s (120 k-points) on 16 vCPUs.", "r²SCAN relaxation (24 atoms, 24 k-points, 4 steps): 29 s on 4 vCPUs (Intel Xeon 6975P-C).", "r²SCAN single point with band energies, 2 runs (24 atoms, 24 k-points): 42 s (bands at 65 k-points) and 52 s (bands at 20 k-points) on 4 vCPUs.", "Together these used 16 vCPU-minutes."]}}